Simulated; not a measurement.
{"formula": "LaSbS2Br2", "space_group": "P2_1/c", "property": "the gap in a hybrid made for molecules, with unscreened exchange at long range", "method": {"name": "a long-range corrected hybrid, starting from the crystal as relaxed in r²SCAN+rVV10", "program": "dft", "settings": {"hybrid": "LC-wPBE"}, "run_in": "LC-ωPBE", "as_run": ["The DFT code calculated the crystal as relaxed in r²SCAN+rVV10, with no atom moved, in LC-ωPBE, which has no exact exchange at short range and 100% at long range, on PBE."], "in_general": "CAM-B3LYP (Yanai et al., 2004) and LC-ωPBE (Vydrov and Scuseria, 2006) lack a crystal's screening. Spin–orbit coupling and zero-point motion are left out. Allowing for those, in our tests CAM-B3LYP's gaps were 1 to 3 eV too wide in semiconductors and main-group oxides, and LC-ωPBE's 4 to 5, reaching 5 and 7 with partly filled d shells. CAM-B3LYP was within about 1 eV in alkali halides and alkaline-earth fluorides. The DFT code gives the levels and the moments. Our own scripts find the band edges, taking levels between the k-mesh's points from a like hybrid of shorter range."}, "notes": ["The DFT code calculated the crystal as relaxed in r²SCAN+rVV10, with no atom moved, in LC-ωPBE, which has no exact exchange at short range and 100% at long range, on PBE."], "structure": {"cell": {"a": 8.796, "b": 9.226, "c": 17.235, "beta": 104.43}, "sites": [["La", "4e", 0.1125, 0.1307, 0.2354], ["La", "4e", 0.3775, 0.6239, 0.256], ["Sb", "4e", 0.2277, 0.6584, 0.9462], ["Sb", "4e", 0.2328, 0.0464, 0.9569], ["S", "4e", 0.0287, 0.6498, 0.4492], ["S", "4e", 0.1613, 0.6699, 0.8017], ["S", "4e", 0.1644, 0.0703, 0.8121], ["S", "4e", 0.4262, 0.6481, 0.4483], ["Br", "4e", 0.0532, 0.617, 0.1261], ["Br", "4e", 0.3375, 0.5668, 0.6573], ["Br", "4e", 0.3419, 0.1801, 0.6647], ["Br", "4e", 0.4223, 0.1208, 0.3685]], "relaxed_in": "r²SCAN+rVV10", "starting_structure": "a measured one from the Crystallography Open Database"}, "values": {"band_gap_by_LC-ωPBE_in_eV": 7.74}, "notes_on_the_results": {"notes": ["Band gap (LC-ωPBE): 7.74 eV, indirect, from the zone-boundary point k = (0.5, 0, 0) to a point near k = (0.27, 0, −0.56). At their nearest, the two edges' k-points lie 0.21 Å⁻¹ apart. The least direct gap is 7.79 eV, at a point near k = (0.39, 0, −0.61). r²SCAN+rVV10's own gap is 2.45 eV, from a point near k = (0.47, 0.21, 0.14) to a point near k = (0.27, 0, −0.56), and its least direct gap is 2.49 eV. Here k is in the reciprocal axes of the conventional cell."]}, "run_times": {"this_calculation": ["LC-ωPBE single point (48 atoms, 4 k-points): 7.8 min on 32 vCPUs (AMD EPYC).", "The DFT code, double-range-separated hybrid single point with band energies (48 atoms, 4 k-points, bands at 9 k-points): 20 min on 32 vCPUs (AMD EPYC).", "Together these used 15 vCPU-hours."]}}